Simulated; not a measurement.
{"formula": "K3Cu3P2", "space_group": "R-3m", "property": "phonon spectrum", "method": {"name": "harmonic phonons by finite displacements in r²SCAN", "program": "The DFT code for the forces and phonopy 4.13 for the interpolation, with our own scripts for the force constants and sums", "known_error": "In our tests of r²SCAN on insulators without moments, the highest optical frequency at Γ, without any longitudinal shift, was typically 1.3% from the measured one (91 crystals) and the entropy at 298 K 1.2% (62), with nine in ten within about 6 and 4%, but one soft polar mode was 30% too low."}, "notes": ["The force constants are from frozen waves at 4 distinct wavevectors, on a superlattice that is at least 11 Å across.", "The LO–TO splitting is from Born charges and ε∞ found by perturbation theory with r²SCAN.", "The optical frequencies at Γ are without the shift of the longitudinal modes.", "The sums over the modes are given whether or not the crystal survives to each temperature, and leave out anharmonicity and thermal expansion.", "An instability between the calculated wavevectors could be missed, as could a weak one to a uniform strain.", "The Debye temperature is that of a Debye spectrum with the same mean frequency, and can lie far from the usual one, which rests on the sound waves.", "The dispersion's lines are in the reciprocal axes of the conventional cell, and run from Γ up to the wave that doubles the primitive cell. A point with * is interpolated, which is least sure for the lowest branches, and can make a real mode imaginary. At ζ = 0 the longitudinal modes have their shift for that direction.", "Wavevectors q are in the reciprocal axes of the conventional cell.", "The remaining notes are on the crystal's structure and ground state.", "The gap in r²SCAN is typically 20 to 30% too narrow, by our tests."], "structure": {"cell": {"a": 5.674, "c": 19.913}, "sites": [["K", "3a", 0, 0, 0], ["K", "6c", 0, 0, 0.4084], ["Cu", "9d", 0.5, 0, 0.5], ["P", "6c", 0, 0, 0.243]], "relaxed_in": "r²SCAN", "starting_structure": "a measured one from the Crystallography Open Database"}, "values": {"has_imaginary_modes": false, "highest_frequency_cm-1": 384, "optical_frequencies_at_gamma_cm-1": [79, 84, 84, 87, 87, 95, 118, 120, 124, 124, 127, 127, 140, 147, 147, 263, 263, 322, 322, 331, 371], "highest_longitudinal_frequency_at_gamma_cm-1": 384, "frequencies_at_zone_boundary_cm-1": {"q = (0, 0, 3/2)": [41, 41, 73, 73, 73, 87, 87, 97, 99, 118, 122, 126, 126, 130, 130, 135, 145, 145, 261, 261, 324, 324, 335, 382], "q = (1/2, 0, 1/2)": [46, 64, 67, 75, 78, 84, 85, 88, 90, 101, 105, 113, 122, 133, 136, 143, 146, 151, 269, 288, 296, 319, 351, 367], "q = (0, 1/2, 1)": [47, 56, 58, 64, 68, 80, 83, 94, 99, 99, 104, 118, 120, 131, 135, 145, 147, 155, 271, 290, 295, 318, 349, 362]}, "dispersion_cm-1": {"(ζ, 0, 0)": {"ζ = 0": [0, 0, 0, 79, 84, 87, 87, 95, 96, 117, 120, 124, 124, 127, 127, 140, 147, 152, 263, 263, 322, 331, 335, 371], "ζ = 3/8*": [48, 50, 65, 67, 75, 80, 88, 89, 94, 106, 107, 114, 121, 135, 138, 144, 144, 151, 269, 280, 305, 319, 350, 366], "ζ = 3/4*": [42, 46, 64, 72, 75, 84, 84, 85, 93, 112, 116, 119, 122, 132, 134, 144, 146, 148, 264, 273, 316, 322, 339, 374], "ζ = 9/8*": [27, 43, 62, 74, 82, 85, 87, 92, 93, 116, 118, 121, 126, 130, 133, 142, 146, 148, 264, 265, 323, 323, 334, 379], "ζ = 3/2": [47, 56, 58, 64, 68, 80, 83, 94, 99, 99, 104, 118, 120, 131, 135, 145, 147, 155, 271, 290, 295, 318, 349, 362]}, "(ζ, ζ, 0)": {"ζ = 0": [0, 0, 0, 79, 84, 87, 87, 95, 96, 117, 120, 124, 124, 127, 127, 140, 147, 152, 263, 263, 322, 331, 335, 371], "ζ = 1/6*": [25, 51, 64, 65, 80, 84, 85, 86, 93, 108, 113, 116, 121, 135, 140, 140, 147, 149, 268, 272, 312, 320, 347, 368], "ζ = 1/4*": [37, 62, 68, 73, 74, 81, 87, 89, 95, 97, 113, 113, 118, 133, 138, 140, 149, 152, 273, 281, 301, 318, 353, 363], "ζ = 1/3*": [47, 62, 64, 70, 76, 78, 85, 89, 89, 106, 110, 110, 117, 133, 136, 140, 151, 153, 274, 289, 292, 316, 358, 358], "ζ = 1/2": [47, 56, 58, 64, 68, 80, 83, 94, 99, 99, 104, 118, 120, 131, 135, 145, 147, 155, 271, 290, 295, 318, 349, 362]}, "(0, 0, ζ)": {"ζ = 0": [0, 0, 0, 84, 84, 86, 87, 87, 98, 117, 124, 124, 127, 127, 140, 147, 147, 149, 263, 263, 322, 322, 331, 384], "ζ = 3/8*": [15, 15, 26, 83, 83, 87, 87, 88, 97, 117, 124, 124, 128, 128, 136, 147, 147, 149, 263, 263, 323, 323, 332, 383], "ζ = 3/4*": [28, 28, 50, 79, 79, 87, 87, 92, 96, 118, 125, 125, 129, 129, 129, 146, 146, 147, 262, 262, 323, 323, 333, 383], "ζ = 9/8*": [38, 38, 67, 75, 75, 87, 87, 95, 98, 118, 122, 126, 126, 130, 130, 140, 146, 146, 262, 262, 324, 324, 334, 383], "ζ = 3/2": [41, 41, 73, 73, 73, 87, 87, 97, 99, 118, 122, 126, 126, 130, 130, 135, 145, 145, 261, 261, 324, 324, 335, 382]}}, "density_of_states": {"bin_width_cm-1": 20, "percent_of_modes": [0, 2, 7, 13, 16, 13, 12, 12, 0, 0, 0, 0, 0, 6, 3, 5, 3, 3, 4, 0]}, "mean_frequency_cm-1": 154, "mean_frequency_by_element_cm-1": {"K": 112, "Cu": 126, "P": 259}, "debye_temperature_of_the_mean_frequency_K": 296, "widest_gap_cm-1": 106, "branch_groups": [{"branches": 18, "range_cm-1": [0, 155], "kinetic_energy_percent": {"K": 50, "Cu": 43}}, {"branches": 6, "range_cm-1": [261, 384], "kinetic_energy_percent": {"P": 78, "Cu": 21}}], "zero_point_energy_meV_per_atom": 28.7, "vibrational_free_energy_meV_per_atom": {"50 K": 28, "100 K": 22, "200 K": -1, "298 K": -35, "600 K": -183, "1000 K": -438}, "vibrational_entropy_J_per_K_mol_atoms": {"50 K": 5.7, "100 K": 15.1, "200 K": 28.8, "298 K": 37.9, "600 K": 54.8, "1000 K": 67.4}, "isochoric_heat_capacity_J_per_K_mol_atoms": {"50 K": 10.0, "100 K": 17.0, "200 K": 22.0, "298 K": 23.5, "600 K": 24.6, "1000 K": 24.8}, "isochoric_specific_heat_at_298_K_J_per_g_K": 0.508, "mean_on_site_force_constant_N_per_m": {"K": 32, "Cu": 90, "P": 141}, "rms_displacement_along_one_axis_at_298_K_Å": {"K": 0.16, "Cu": 0.138, "P": 0.128}, "rms_displacement_along_one_axis_at_0_K_Å": {"K": 0.067, "Cu": 0.054, "P": 0.056}, "rms_displacement_by_axis_at_298_K_Å": {"K": {"c": 0.16, "perpendicular to c": 0.16}, "Cu": {"c": 0.128, "perpendicular to c": 0.143}, "P": {"c": 0.117, "perpendicular to c": 0.133}}}, "ground_state": {"method": "r²SCAN", "program": "dft", "energy_above_hull_meV_per_atom": 0, "magnetic_order": "none"}, "notes_on_the_results": {"notes": ["The zone's boundary is listed only where a wave doubles the cell. The softest mode there has 66% of its kinetic energy on Cu, 18% on P and 16% on K, and moves the atoms mostly perpendicular to c."]}, "run_times": {"this_property": ["r²SCAN single point, 11 runs (8 atoms, 200 k-points): 10 to 35 s each on 4 vCPUs (AMD EPYC), summing to 5.5 min.", "r²SCAN single point, 21 runs (16 atoms, 100 k-points): 14 to 22 s each on 16 vCPUs (AMD EPYC), summing to 5.8 min.", "r²SCAN DFPT permittivity and Born charges with their ground state (8 atoms, 108 k-points, further k-points of its own for the field's response): 20 s on 16 vCPUs (AMD EPYC).", "phonopy, phonon spectrum and thermal properties from given force constants (8 atoms): 2 s on 4 vCPUs (AMD EPYC).", "phonopy, phonon density of states from given force constants (8 atoms): 2 s on 4 vCPUs (AMD EPYC).", "phonopy, phonon dispersion from given force constants (8 atoms): 2 s on 4 vCPUs (AMD EPYC).", "Together these used 2.0 vCPU-hours."]}}